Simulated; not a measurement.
{"formula": "Ba3Gd2P4S16", "space_group": "Pbcn", "property": "relaxed structure and ground state", "method": {"name": "PBEsol", "program": "dft", "in_general": "The crystal is relaxed with density functional theory in a plane-wave PAW code, using PBEsol, a GGA functional, with spin. DFT starts from a learned potential's guess (PET-MAD or PET-OMat) where that lies near the starting structure, and from the starting structure too where the guess goes far. A few collinear magnetic orders are tried wherever a moment survives, and the relaxation keeps the starting symmetry unless such an order lowers it. All this is at 0 K, for perfectly ordered crystals, without zero-point energy, spin–orbit coupling, a Hubbard U or long-range dispersion forces."}, "structure": {"cell": {"a": 18.936, "b": 10.214, "c": 12.554}, "sites": [["Ba", "4c", 0, 0.1183, 0.25], ["Ba", "8d", 0.2281, 0.2125, 0.61], ["Gd", "8d", 0.0741, 0.3722, 0.8875], ["P", "8d", 0.1038, 0.4959, 0.1396], ["P", "8d", 0.1311, 0.0592, 0.9523], ["S", "8d", 0.0159, 0.3867, 0.0998], ["S", "8d", 0.0305, 0.1176, 0.9142], ["S", "8d", 0.0693, 0.3165, 0.6682], ["S", "8d", 0.1465, 0.0666, 0.1153], ["S", "8d", 0.1503, 0.1215, 0.3939], ["S", "8d", 0.1538, 0.4325, 0.271], ["S", "8d", 0.1707, 0.4931, 0.5132], ["S", "8d", 0.1941, 0.2059, 0.8878]], "relaxed_in": "PBEsol", "starting_structure": "a measured one from the Crystallography Open Database", "before_relaxation": {"space_group": "Pbcn", "cell": {"a": 19.127, "b": 10.28, "c": 12.648}, "sites": [["Ba", "4c", 0, 0.1196, 0.25], ["Ba", "8d", 0.2279, 0.2108, 0.6111], ["Gd", "8d", 0.0737, 0.3714, 0.8871], ["P", "8d", 0.1032, 0.4957, 0.1396], ["P", "8d", 0.131, 0.0597, 0.9517], ["S", "8d", 0.0167, 0.3871, 0.1005], ["S", "8d", 0.032, 0.1165, 0.9139], ["S", "8d", 0.0699, 0.3188, 0.6674], ["S", "8d", 0.1464, 0.0685, 0.1126], ["S", "8d", 0.1505, 0.1185, 0.3946], ["S", "8d", 0.1529, 0.4325, 0.2688], ["S", "8d", 0.1688, 0.4931, 0.5148], ["S", "8d", 0.193, 0.205, 0.8859]]}}, "values": {"volume_Å3_per_atom": 24.28, "density_g_per_cm3": 3.73, "formation_energy_eV_per_atom": -1.226, "band_gap_eV": 1.61, "least_direct_gap_eV": 1.61, "magnetic_order": "antiferromagnetic", "net_spin_moment_μB_per_formula_unit": 0.0, "largest_atomic_spin_moment_μB": 6.89}, "measured": ["The calculation began from the structure of COD 4000672 (Klawitter et al., Chemistry of Materials, 2005, doi:10.1021/cm051860n)."], "notes_on_the_results": {"notes": ["Relaxed Ba₃Gd₂P₄S₁₆: space group Pbcn, 100 atoms in the primitive cell, 24.28 Å³ per atom, 3.73 g/cm³", "Neighbours: Ba1 has 8 S at 3.22 to 3.37 Å [distorted BaS₈ cube]. Ba2 has 9 S at 3.19 to 3.55 Å. Gd has 8 S at 2.75 to 3.00 Å. P1 and P2 have 4 S at 2.01 to 2.08 Å. S1 and S3 have 1 P at 2.06 Å, 2 Gd at 2.81 to 3.00 Å and 1 Ba at 3.27 to 3.34 Å. S2 and S6 have 1 P at 2.01 to 2.05 Å, 1 Gd at 2.75 to 2.90 Å and 1 Ba at 3.22 to 3.36 Å. S4 has 1 P at 2.07 Å and 3 Ba (1 at 3.24, 1 at 3.28 and 1 at 3.29 Å). S5 has 1 P at 2.02 Å and 2 Ba at 3.22 and 3.37 Å. S7 and S8 have 1 P at 2.03 to 2.08 Å, 1 Gd at 2.78 to 2.84 Å and 2 Ba at 3.19 to 3.55 Å. The shortest Ba–P distance is 3.81 Å.", "Formation energy: −1.226 eV per atom, from bcc Ba (space group Im-3m), hcp Gd (space group P6_3/mmc, antiferromagnetic in PBEsol, unlike the real metal), black P (space group Cmce; measured enthalpies usually start from red P or else from white P, which lies higher) and orthorhombic S₈ (space group Fddd).", "Magnetism: undecided, since the lowest states are too close to rank with confidence. One has a net moment of 3.5 μB per formula unit, and the results here are for another, which is antiferromagnetic, with no net moment. Spins are parallel out to 4.45 Å, and opposed in all of the Gd–Gd pairs at 4.76 Å and in all at 6.80 Å. The spins form (010) layers 2.6 Å apart, two up and two down. The moments within atomic spheres, whose radii are about 0.4 of each atom's shortest bond and so grow with it, are Gd ±6.89 μB. A doubled cell would be over our limit of 160 atoms, so spins that are one cell apart were parallel in every start.", "This is the lowest state found from 25 collinear starts. On the structure relaxed from parallel spins, rougher runs with fewer k-points give the states these energies in meV per Gd, by the share of Gd–Gd pairs that are opposed: this order (none at 4.45 Å, all at 4.76 Å and all at 8.39 Å), −0.6; none at 4.45 Å, all at 4.76 Å and none at 8.39 Å, −0.6; half at 4.45 Å, all at 4.76 Å and half at 8.39 Å, −0.4; 1/4 at 4.45 Å, 3/4 at 4.76 Å and 3/4 at 8.39 Å, −0.4; all at 4.45 Å, all at 4.76 Å and all at 8.39 Å, −0.3; parallel, 0. With the full k-points, and relaxed only where that promised a gain, this state lies 0.6 meV per Gd below parallel spins. Relaxing this order promised next to no gain, so its structure is the one to which the parallel start relaxed. The list leaves out further states, from −0.4 up.", "Band gap (PBEsol): 1.61 eV, direct, at Γ. The conduction bands are as low at the zone-boundary point k = (0, 0.5, 0), to within 0.01 eV. Here k is in the reciprocal axes of the conventional cell."]}, "run_times": {"this_calculation": ["The learned potential PET-OMat, first guess at the structure, which DFT may not use (100 atoms): 11 s on 4 vCPUs (AMD EPYC).", "PBEsol single point, 29 runs (100 atoms, spin-polarised): from 32 s (4 k-points, light settings) to 8.9 min (18 k-points) on 16 vCPUs (Intel Xeon), summing to 52 min.", "PBEsol relaxation (100 atoms, 4 k-points, spin-polarised, 8 steps): 3.8 min on 16 vCPUs (Intel Xeon).", "PBEsol single point with band energies, 2 runs (100 atoms, 18 k-points, spin-polarised): 3.5 min (bands at 9 k-points) and 13 min (bands at 20 k-points) on 16 vCPUs.", "Together these used 19 vCPU-hours."]}}